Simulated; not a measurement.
{"formula": "Tl2VCl3F", "space_group": "Immm", "property": "refractive index and optical absorption", "method": {"name": "r²SCAN+U+rVV10 by independent particles, moved to HSE06's gap, without excitons, local fields, phonons or spin–orbit coupling", "program": "dft", "known_error": "We have no test on magnets, and in our tests on 54 other crystals with direct gaps over 1.2 eV, it missed the refractive index measured below the gap by 3% on average."}, "notes": ["In a magnet one shift for all transitions is crude, and those within an ion's own shell, which colour many such crystals, are missing. If p, d or f levels of Tl form a band edge, spin–orbit coupling mixes them, which can brighten a weak or forbidden transition, though not one that parity forbids, and can shrink the spread between polarisations.", "HSE06 can hold up moments and open a false gap in a compound that is really a metal, as many with one d electron or a mixed valence are.", "The onsets share the error of HSE06's gap. In our tests on 44 magnetic insulators of 3d metals, HSE06 missed the measured gap, mostly an edge of absorption, by 0.7 eV on average, and was usually too wide.", "The remaining notes are on the crystal's structure and ground state.", "In our tests on five chlorides and bromides, the gap in r²SCAN with a U was up to 1.5 eV too narrow. We have tested no fluoride, whose gap may be several eV too narrow.", "With spin–orbit coupling a gap in r²SCAN+U+rVV10 is usually too narrow, so it needn't be nearer the real one than the gap without.", "r²SCAN+U+rVV10 can choose the wrong magnetic order, or give one to a crystal that really has none."], "caution": "Some of these results are doubtful; see the notes after them.", "structure": {"cell": {"a": 4.098, "b": 5.006, "c": 16.327}, "sites": [["Tl", "4i", 0, 0, 0.3518], ["V", "2a", 0, 0, 0], ["Cl", "2d", 0.5, 0, 0.5], ["Cl", "4i", 0, 0, 0.1544], ["F", "2b", 0, 0.5, 0.5]], "relaxed_in": "r²SCAN+U+rVV10 (U = 1 eV on V)", "starting_structure": "a calculated one from the Alexandria database"}, "values": {"refractive_index_at_long_wavelengths": 2.02, "electronic_permittivity": 4.07, "refractive_index_at_589_nm": 2.09, "refractive_index_at_589_nm_by_polarisation": {"along a": 2.07, "along b": 2.11, "along c": 2.09}, "birefringence_at_long_wavelengths": 0.04, "birefringence_at_589_nm": 0.04, "abbe_number": null, "onset_of_direct_absorption_at_1_per_μm_eV": 3.29, "onset_above_band_gap_eV": 1.08, "onset_of_direct_absorption_at_10_per_μm_eV": 4.95, "direct_absorption_at_589_nm_per_μm": 0, "efficiency_of_an_ideal_solar_cell_0.5_μm_thick_by_direct_absorption_percent": 3.7}, "ground_state": {"method": "r²SCAN+U+rVV10", "program": "dft", "energy_above_hull_meV_per_atom": 27, "magnetic_order": "antiferromagnetic"}, "notes_on_the_results": {"notes": ["Every transition is moved up by 0.76 eV, which makes the least direct gap 2.20 eV, as in HSE06. That is also its band gap.", "The transition across r²SCAN+U+rVV10's least direct gap is forbidden or nearly so: its Kane energy 2|p|²/m is under 0.01 eV. The first transition at that point whose mean Kane energy is 1 eV or more lies 1.80 eV higher.", "Direct absorption that is under 1 per μm, but can still matter in a thick piece, begins at the least direct gap of 2.20 eV.", "Some polarisation reaches 1 per μm at 3.11 eV, and at 3.32 eV all of them do, a spread of 0.21 eV. By axis, it is first reached at 3.30 eV along a, 3.32 eV along b and 3.11 eV along c.", "Up to 9 eV, the mean ε₂, smoothed by 0.1 eV, has a peak of 6.6 at 6.9 eV.", "The mean index rises by 0.0514 from 656 to 486 nm, for an Abbe number of 21.1, which doesn't count, since the crystal absorbs at or near those wavelengths.", "Sunlight (AM1.5G) offers 10.6 mA/cm² above the band gap of 2.20 eV, of which a film 500 nm thick on a mirror, with no reflection at its front, absorbs 2.2. With only the radiative loss of a perfect absorber with that gap, a film's efficiency would be 3.7%.", "Spin–orbit coupling, which is left out, narrows the band gap by an estimated 0.26 eV, and may move the onsets by as much. The absorption at 589 nm could then be much stronger."]}, "run_times": {"this_property": ["HSE06 single point with band energies (14 atoms, 24 k-points, bands at 4 k-points, spin-polarised): 36 s on 16 vCPUs (Intel Xeon).", "r²SCAN+U+rVV10 single point with independent-particle optics (14 atoms, 135 k-points, 139 bands, k·p interpolation between the k-points, spin-polarised): 81 s on 16 vCPUs (Intel Xeon).", "r²SCAN+U+rVV10 single point with independent-particle optics (14 atoms, 135 k-points, 1 k-point for the optics, 31 empty bands, spin-polarised): 37 s on 16 vCPUs (Intel Xeon).", "Together these used 41 vCPU-minutes."]}}